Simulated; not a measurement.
{"formula": "C12H16F4O4", "space_group": "P-1", "property": "relaxed structure and formation energy", "method": {"name": "r²SCAN+rVV10", "program": "dft", "known_error": "On molecular and organic crystals with hydrogen in our tests, none with a Hubbard U, it put 14 formation energies 0.1 eV per atom below their measured enthalpies, and made volumes 5% too small, on average. Its competing phases and elements may have used any of our builds. Put on one zero, their energies agreed within 0.13 meV per atom in nine of ten, but about one magnetic run in fifty ended in another state."}, "notes": ["The hull is built from a list of measured and predicted phases of these elements, in the same method. Most of those were relaxed by a learned potential and then loosely by DFT, which in a few left the potential's cell as it was.", "The formation energy leaves out zero-point energy, which matters with so much hydrogen.", "The cohesive energy is relative to free atoms, and not to free molecules.", "An organic compound can lie far above the hull and still keep, since its bonds change only over high barriers.", "The groups are judged by their atoms' distances, and leave out bonds to metals.", "A label such as C1 counts that element's sites, in the structure's order.", "The formation energy is relative to graphite, H₂ molecules, O₂ molecules and F₂ molecules.", "Our list of phases has no other structure of this formula, so none was compared.", "In a crystal of molecules, the gap in r²SCAN+rVV10 was typically 35 to 45% narrower than by G₀W₀ in our tests."], "structure": {"cell": {"a": 5.757, "b": 6.029, "c": 9.369, "alpha": 96.46, "beta": 101.67, "gamma": 108.11}, "sites": [["C", "2i", 0.002, 0.4233, 0.1458], ["C", "2i", 0.0977, 0.7697, 0.7673], ["C", "2i", 0.1171, 0.3215, 0.0313], ["C", "2i", 0.2099, 0.4973, 0.9331], ["C", "2i", 0.2, 0.6305, 0.2616], ["C", "2i", 0.3987, 0.2424, 0.5709], ["H", "2i", 0.0295, 0.838, 0.0379], ["H", "2i", 0.0404, 0.1507, 0.2789], ["H", "2i", 0.271, 0.2679, 0.0871], ["H", "2i", 0.2861, 0.4172, 0.8519], ["H", "2i", 0.2327, 0.295, 0.5603], ["H", "2i", 0.3617, 0.6555, 1.0006], ["H", "2i", 0.3625, 0.0678, 0.6002], ["H", "2i", 0.4615, 0.2419, 0.4689], ["O", "2i", 0.1699, 0.8135, 0.3057], ["O", "2i", 0.4082, 0.5801, 0.3115], ["F", "2i", 0.1778, 0.6785, 0.6527], ["F", "2i", 0.305, 0.9489, 0.8558]], "relaxed_in": "r²SCAN+rVV10", "before_relaxation": {"source": "a measured one from the Crystallography Open Database", "space_group": "P-1", "cell": {"a": 5.966, "b": 6.222, "c": 9.778, "alpha": 96.57, "beta": 102.83, "gamma": 108.44}, "sites": [["C", "2i", 0.0076, 0.4291, 0.1424], ["C", "2i", 0.0852, 0.7586, 0.7742], ["C", "2i", 0.1168, 0.3294, 0.0321], ["C", "2i", 0.2006, 0.4966, 0.9355], ["C", "2i", 0.2041, 0.6335, 0.2545], ["C", "2i", 0.4021, 0.2439, 0.5799], ["H", "2i", 0.009, 0.816, 0.026], ["H", "2i", 0.034, 0.177, 0.266], ["H", "2i", 0.253, 0.29, 0.081], ["H", "2i", 0.262, 0.426, 0.867], ["H", "2i", 0.266, 0.298, 0.562], ["H", "2i", 0.333, 0.635, 0.993], ["H", "2i", 0.36, 0.093, 0.608], ["H", "2i", 0.457, 0.234, 0.496], ["O", "2i", 0.1828, 0.8147, 0.2924], ["O", "2i", 0.4027, 0.5815, 0.3077], ["F", "2i", 0.1609, 0.6734, 0.6646], ["F", "2i", 0.2854, 0.9364, 0.8598]]}}, "values": {"formation_energy_eV_per_atom": -0.579, "energy_above_hull_meV_per_atom": 214, "cohesive_energy_eV_per_atom": 4.6, "band_gap_eV": 5.43, "gap_is_direct": false, "least_direct_gap_eV": 5.47, "density_g_per_cm3": 1.68, "volume_Å3_per_atom": 8.26, "magnetic_order": "none", "covalent_groups_of_non_metals_per_formula_unit": {"C12H16F4O4": 1}, "dimensions_of_bonding": 0, "is_polar": false, "nearest_neighbours_Å": {"C–H": 1.09, "C–O": 1.21, "C–F": 1.37, "C–C": 1.52}, "neighbours": {"C1": "4 C (3 at 1.53 and 1 at 1.54 Å)", "C2": "1 H at 1.09 Å, 2 F at 1.37 and 1.38 Å and 1 C at 1.53 Å", "C3 and C4": "2 H at 1.09 Å (107 to 108° apart) and 2 C at 1.52 to 1.54 Å (C–C–C 111 to 112°)", "C5": "2 O at 1.21 and 1.33 Å (124° apart) and 1 C at 1.53 Å", "C6": "3 H at 1.09 Å and 1 O at 1.45 Å", "H1, H2, H3, H4, H5, H6, H7 and H8": "1 C at 1.09 Å", "O1": "1 C at 1.21 Å", "O2": "2 C at 1.33 and 1.45 Å (116° apart)", "F1 and F2": "1 C at 1.37 to 1.38 Å"}, "lowest_mixture_of_other_formulas": [{"formula": "(H3O)F", "space_group": "Pnma", "share_of_atoms": 0.556, "formation_energy_eV_per_atom": -1.363, "structure_is_from": "the Materials Project"}, {"formula": "C", "share_of_atoms": 0.306}, {"formula": "CH4", "space_group": "I-43m", "share_of_atoms": 0.139, "formation_energy_eV_per_atom": -0.258, "structure_is_from": "the Materials Project"}], "energy_above_that_mixture_meV_per_atom": 214}, "measured": ["Measured at 291 K: a = 5.966 Å, b = 6.222 Å, c = 9.778 Å, α = 96.57°, β = 102.83° and γ = 108.44° (Swenson et al., Acta Crystallographica C, 1996; COD 2005567). The relaxed volume is 9.6% smaller. In the measured cell, the relaxed fractional coordinates put every atom but H within 0.17 Å of its measured place, and every H within 0.28 Å. A measured place of H is often rough, above all where it was found with X-rays, which hardly see H and put it too near the atom that it is bonded to.", "Measured: volume 9.14 Å³/atom (291 K, diffraction)."], "notes_on_the_results": {"notes": ["DFT reaches this structure both by itself and after a learned potential has taken the relaxation's first steps. No distortion of lower symmetry was looked for, except any that an order of spins or orbitals brings, so the crystal may be unstable against one.", "Its volume ends 10% smaller than in the measured structure from which it began. The calculation leaves out thermal and zero-point expansion.", "The strongest bonds, judged by their lengths, form separate C₁₂H₁₆O₄F₄ groups, and the shortest contact between those is H–H at 2.25 Å. Between atoms other than H it is F–F at 3.01 Å.", "No moments survive from a start with parallel spins.", "The band gap is indirect, from the zone-boundary point k = (0.5, −0.5, 0) to the zone-boundary point k = (0, 0.5, 0). The least direct gap lies at the zone-boundary point k = (−0.5, 0.5, 0.5). Here k is in the reciprocal axes of the conventional cell."]}, "run_times": {"relaxation_and_ground_state": ["The learned potential PET-MAD, first guess at the structure, which DFT may not use (36 atoms): 26 s on 4 vCPUs (AMD EPYC).", "r²SCAN+rVV10 single point, 2 runs (36 atoms, 40 k-points, spin-polarised): 9 to 11 s each on 16 vCPUs (AMD EPYC).", "r²SCAN+rVV10 relaxation, 3 runs (36 atoms): from 19 s (24 k-points, 13 steps) to 24 s (40 k-points, 15 steps) on 16 vCPUs (AMD EPYC), summing to 62 s.", "r²SCAN+rVV10 single point with band energies, 3 runs (36 atoms, 40 k-points): from 7 s (bands at 30 k-points) to 17 s (bands at 146 k-points) on 16 vCPUs (AMD EPYC), summing to 33 s.", "Together these used 32 vCPU-minutes."]}}